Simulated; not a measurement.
{"formula": "Cd2SeS", "space_group": "P3m1", "property": "Seebeck coefficient against doping and temperature", "of": {"carriers": "holes"}, "method": {"name": "Boltzmann equation at a constant relaxation time, on r²SCAN's bands with spin–orbit coupling and without rVV10", "program": "The DFT code and BoltzTraP2 26.3.1"}, "notes": ["BoltzTraP2 interpolated the bands from 81 k-points that symmetry leaves distinct, and misses further points near the edges by about 1 meV.", "Each mass is that of one parabolic band with as many holes and the same conductivity or Seebeck coefficient.", "The values without an axis are for grains of all orientations side by side.", "While one sign of carrier conducts, the coefficient depends on how the relaxation time changes with energy, and not on its length. The second set of values has scattering in proportion to the density of states, which in doped crystals missed measurements by more, nearly always falling short, and sometimes had the wrong sign.", "Doping only moves the Fermi level in the static crystal's bands, which is crude at 10²¹ per cm³. Phonon drag and polarons are left out, and whether the crystal can be so doped or so heated isn't calculated.", "The remaining notes are on the crystal's structure and ground state.", "The gap in r²SCAN+rVV10 is typically 20 to 30% too narrow, by our tests."], "caution": "Some of these results are doubtful; see the notes after them.", "values": {"net_doping_per_cm3": [1e+18, 1e+19, 1e+20, 1e+21], "seebeck_coefficient_microvolt_per_K": {"300 K": [451, 263, 126, 46], "600 K": [594, 398, 222, 93], "900 K": [669, 477, 288, 134]}, "seebeck_coefficient_with_scattering_by_density_of_states_microvolt_per_K": {"300 K": [359, 172, 48, 20], "600 K": [485, 291, 124, 45], "900 K": [479, 368, 187, 71]}, "seebeck_coefficient_by_axis_microvolt_per_K": {"a": {"300 K": [447, 258, 123, 46], "600 K": [590, 395, 220, 92], "900 K": [668, 474, 285, 131]}, "c": {"300 K": [494, 303, 147, 48], "600 K": [618, 421, 235, 103], "900 K": [680, 495, 304, 152]}}, "conductivity_over_relaxation_time_1e18_per_ohm_m_s": {"300 K": [0.039, 0.37, 2.8, 21], "600 K": [0.028, 0.28, 2.6, 21], "900 K": [0.024, 0.24, 2.3, 21]}, "conductivity_over_relaxation_time_by_axis_1e18_per_ohm_m_s": {"a": {"300 K": [0.053, 0.5, 3.7, 28], "600 K": [0.037, 0.37, 3.3, 27], "900 K": [0.032, 0.32, 3.0, 26]}, "c": {"300 K": [0.011, 0.11, 1.0, 8.5], "600 K": [0.01, 0.1, 0.99, 8.7], "900 K": [0.0097, 0.096, 0.95, 9.0]}}, "undoped_seebeck_coefficient_microvolt_per_K": {"600 K": -747, "900 K": -504}, "undoped_seebeck_coefficient_with_scattering_by_density_of_states_microvolt_per_K": {"600 K": -973, "900 K": -650}, "undoped_seebeck_coefficient_by_axis_microvolt_per_K": {"a": {"600 K": -657, "900 K": -442}, "c": {"600 K": -937, "900 K": -633}}, "undoped_conductivity_over_relaxation_time_1e18_per_ohm_m_s": {"600 K": 4.7e-05, "900 K": 0.0038}, "undoped_conductivity_over_relaxation_time_by_axis_1e18_per_ohm_m_s": {"a": {"600 K": 4.8e-05, "900 K": 0.0039}, "c": {"600 K": 4.5e-05, "900 K": 0.0037}}, "undoped_carriers_of_each_sign_per_cm3": {"600 K": 220000000000000.0, "900 K": 2e+16}, "fermi_level_below_the_valence_band_top_eV": {"300 K": [-0.07, -0.01, 0.08, 0.27], "600 K": [-0.22, -0.09, 0.04, 0.26], "900 K": [-0.39, -0.21, -0.02, 0.23]}, "conductivity_mass_in_electron_masses": {"300 K": [0.73, 0.77, 1.0, 1.3], "600 K": [1.0, 1.0, 1.1, 1.3], "900 K": [1.2, 1.2, 1.2, 1.4]}, "seebeck_mass_in_electron_masses": {"300 K": [0.72, 0.75, 1.0, 1.6], "600 K": [1.1, 1.1, 1.2, 1.7], "900 K": [1.3, 1.4, 1.4, 1.7]}, "highest_power_factor_over_relaxation_time_1e10_W_per_m_K2_s": {"300 K": 5.7, "600 K": 18, "900 K": 37}, "doping_at_that_power_factor_per_cm3": {"300 K": 4e+20, "600 K": 1e+21, "900 K": 1e+21}, "seebeck_coefficient_at_that_power_factor_microvolt_per_K": {"300 K": 80, "600 K": 93, "900 K": 134}, "with_a_coefficient_of_at_least_100_microvolt_per_K": {"highest_power_factor_over_relaxation_time_1e10_W_per_m_K2_s": {"300 K": 5.3, "600 K": 18}, "doping_at_that_power_factor_per_cm3": {"300 K": 2e+20, "600 K": 8e+20}, "seebeck_coefficient_at_that_power_factor_microvolt_per_K": {"300 K": 100, "600 K": 102}}, "gap_of_these_bands_eV": 1.15}, "structure": {"cell": {"a": 4.227, "c": 6.896}, "sites": [["Cd", "1a", 0, 0, 0], ["Cd", "1b", "1/3", "2/3", 0.4787], ["Se", "1a", 0, 0, 0.6162], ["S", "1b", "1/3", "2/3", 0.111]], "relaxed_in": "r²SCAN+rVV10", "starting_structure": "a calculated one from the Materials Project"}, "ground_state": {"method": "r²SCAN+rVV10", "program": "dft", "energy_above_hull_meV_per_atom": 7, "magnetic_order": "none"}, "notes_on_the_results": {"notes": ["The bands have a gap of 1.15 eV, against a gap of 1.25 eV without spin–orbit coupling.", "Within 0.3 eV of their top, the valence bands have maxima at Γ (one valley) and at Γ (one valley, 0.12 eV lower).", "The undoped values hang on the gap, and the coefficient above all on the assumption that electrons and holes have the same relaxation time. At 600 and 900 K they hold only for a perfect crystal, since a real one's defects can outnumber so few carriers. At 600 K the coefficient can be tens of μV/K off, since the sums count no state over 18 kT from the Fermi level. At 300 K the gap is too wide for the sums to give them.", "The highest power factor is sought among the dopings of 10¹⁷ to 10²¹ per cm³ that give the coefficient the carriers' own sign, and leave the Fermi level within 0.5 eV of the gap. At 600 and 900 K it is still rising at one of those limits. At 300 and 600 K its coefficient is under 100 μV/K in size, so the carriers' own conduction of heat would leave a poor thermoelectric."], "on_the_method": {"known_error": "In our only tests with gaps over 1 eV in r²SCAN, on three oxides and TiCoSb, whose gaps reach 2.2 eV, it fell short of all 14 measured coefficients, typically by a third."}}, "run_times": {"this_property": ["r²SCAN single point, 2 runs (4 atoms): 7 s (144 k-points) and 11 s (450 k-points) on 4 vCPUs (AMD EPYC).", "r²SCAN single point with band energies, 2 runs (4 atoms, 144 k-points): 7 s (bands at 3 k-points) and 10 s (bands at 69 k-points) on 4 vCPUs (AMD EPYC).", "r²SCAN+SOC single point with band energies, 3 runs (4 atoms, 144 k-points): from 17 s (bands at 15 k-points) to 24 s (bands at 56 k-points) on 4 vCPUs (AMD EPYC), summing to 64 s.", "BoltzTraP2, band interpolation and Boltzmann transport (4 atoms, 12 bands, 81 irreducible k-points): 8 s on 4 vCPUs (AMD EPYC).", "BoltzTraP2, band interpolation and search for valleys (4 atoms, 12 bands, 81 irreducible k-points): 5 s on 4 vCPUs (AMD EPYC).", "Together these used 7.5 vCPU-minutes."]}}